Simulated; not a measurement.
{"formula": "Sc2PtAu6", "space_group": "C2/m", "property": "Mössbauer parameters", "of": {"nucleus": "197Au"}, "method": {"name": "r²SCAN", "program": "dft", "known_error": "Those of linear gold(I) were 11 to 38% too small, and those of square-planar gold(III) up to 1.9 mm/s off, most of all where the measured one is near zero."}, "notes": ["Spin–orbit coupling is left out, which can move the gradients at and beside Pt and Au. In our tests it moved some heavy elements' by next to nothing, and Bi's in Bi₂Se₃ by over half.", "The line was fitted to shifts from −1.47 to +2.45 mm/s, so one outside that range may be further off."], "values": {"sites": {"Au1": {"isomer_shift_mm_per_s": null, "quadrupole_splitting_mm_per_s": -1.69, "Vzz_1e21_V_per_m2": -15.6, "asymmetry": 0.33, "Vzz_axis": "towards a neighbouring Au"}, "Au2": {"isomer_shift_mm_per_s": null, "quadrupole_splitting_mm_per_s": -0.63, "Vzz_1e21_V_per_m2": -5.54, "asymmetry": 0.69, "Vzz_axis": "at 43° to its shortest bond (to Au)"}, "Au3": {"isomer_shift_mm_per_s": null, "quadrupole_splitting_mm_per_s": -0.57, "Vzz_1e21_V_per_m2": -4.9, "asymmetry": 0.76, "Vzz_axis": "along b"}}}, "structure": {"cell": {"a": 12.99, "b": 3.893, "c": 6.772, "beta": 111.87}, "sites": [["Sc", "4i", 0.4415, 0, 0.6855], ["Pt", "2a", 0, 0, 0], ["Au", "4i", 0.1035, 0, 0.6638], ["Au", "4i", 0.2252, 0, 0.3348], ["Au", "4i", 0.3363, 0, 0.9975]], "relaxed_in": "r²SCAN", "starting_structure": "a calculated one from the Alexandria database"}, "ground_state": {"method": "r²SCAN", "program": "dft", "energy_above_hull_meV_per_atom": 76, "magnetic_order": "none"}, "notes_on_the_results": {"notes": ["The parameters are for atoms at rest. Velocities are for the γ ray of 77.3 keV. The splitting has the sign of eQVzz, for the ground level's tabulated quadrupole moment Q of +547 mb (Stone, IAEA, INDC(NDS)-0833, 2021). A site's number counts its element's sites in the structure's order.", "At Au1 the isomer shift comes out as +2.54 mm/s.", "At Au2 the isomer shift comes out as +2.00 mm/s.", "At Au3 the isomer shift comes out as +1.07 mm/s.", "By Löwdin's projections in the DFT code, Au1's d orbitals hold 9.67 electrons, and dxy + dx²−y² − (dxz + dyz)/2 − dz² is −0.01, with z along the axis of Vzz; Au2's d orbitals hold 9.69 electrons, and dxy + dx²−y² − (dxz + dyz)/2 − dz² is 0.00, with z along the axis of Vzz; Au3's d orbitals hold 9.69 electrons, and dxy + dx²−y² − (dxz + dyz)/2 − dz² is −0.02, with z along the axis of Vzz. These counts move charge from anions to cations, so they compare only between sites with like neighbours, and to about 0.03 electron. A positive imbalance makes Vzz more positive, but uneven p orbitals, which aren't counted, often outweigh it.", "The isomer shift is against a source in Pt, from the density at the nucleus by a straight line that is fitted to the measured shifts of 12 sites. It misses those by nearly a fifth of their range, so the shift isn't given as a value."]}, "run_times": {"this_property": ["r²SCAN single point with electric field gradients (9 atoms, 2,916 k-points): 87 s on 16 vCPUs (Intel Xeon).", "r²SCAN single point with electric field gradients on a coarser k-mesh as a check (9 atoms, 1,280 k-points): 2.6 min on 4 vCPUs (Intel Xeon).", "r²SCAN single point (9 atoms, 648 k-points): 11 s on 16 vCPUs (AMD EPYC).", "Together these used 37 vCPU-minutes."]}}